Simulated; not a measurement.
{"formula": "Ca3Pd3Ge", "space_group": "Cmcm", "property": "plasma frequency and Fermi velocity", "method": {"name": "r²SCAN", "program": "The DFT code and BoltzTraP2 26.3.1", "known_error": "In our tests on 28 metals, its plasma frequencies missed the measured ones by 13% in the median and were mostly too high, most of all in the magnets Fe and FeSn, at 1.7 and 2.6 times the measured."}, "notes": ["BoltzTraP2 interpolated the bands from 2134 irreducible k-points. The sums over the Fermi surface are at 300 K, without spin–orbit coupling. The plasma frequency is Drude's, unscreened. All electrons are taken to have one mean free path λ, which isn't calculated. Correlations that make electrons heavier are left out."], "structure": {"cell": {"a": 4.174, "b": 10.629, "c": 13.948}, "sites": [["Ca", "4c", 0, 0.0055, 0.25], ["Ca", "8f", 0, 0.2859, 0.103], ["Pd", "4c", 0, 0.7133, 0.25], ["Pd", "8f", 0, 0.4276, 0.5868], ["Ge", "4a", 0, 0, 0]], "relaxed_in": "r²SCAN", "starting_structure": "a calculated one from the Alexandria database"}, "values": {"plasma_frequency_eV": 3.21, "rms_fermi_velocity_1e5_m_per_s": 3.96, "resistivity_times_mean_free_path_1e-16_ohm_m2": 20.4, "lowest_plasma_frequency_eV": 2.19, "highest_plasma_frequency_eV": 3.81, "resistivity_times_mean_free_path_along_best_axis_1e-16_ohm_m2": 16.2, "resistivity_times_mean_free_path_along_worst_axis_1e-16_ohm_m2": 36.9}, "ground_state": {"method": "r²SCAN", "program": "dft", "energy_above_hull_meV_per_atom": 55, "magnetic_order": "none"}, "notes_on_the_results": {"notes": ["The plasma frequency is 3.81 eV along a, 3.42 along c and 2.19 along b, with a root mean square of 3.21. On their own k-mesh, these sums have 0.56 states per eV and atom at the Fermi level.", "The resistivity times λ is 16.2 × 10⁻¹⁶ Ω m² along a, 17.1 along c and 36.9 along b, with a harmonic mean of 20.4."]}, "run_times": {"this_property": ["r²SCAN single point with band energies, 11 runs (14 atoms, 180 k-points): from 14 s (bands at 60 k-points) to 53 s (bands at 836 k-points) on 16 vCPUs, summing to 6.8 min.", "BoltzTraP2, band interpolation and Boltzmann transport, 5 runs (14 atoms, 8 bands): from 3 s (60 irreducible k-points) to 27 s (2,134 irreducible k-points) on 4 vCPUs (AMD EPYC), summing to 44 s.", "Together these used 1.8 vCPU-hours."]}}